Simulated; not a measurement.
{"material": "amorphous Hf₂La₂O₇ on InGaP₂", "family": "amorphous insulators on silicon, germanium and other cubic channels", "design": {"channel": "InGaP2", "host": "La", "guest": "Hf", "share": 0.5, "nitrogen": 0}, "what": "one cell of amorphous Hf₂La₂O₇", "formula": "Hf18La18O63", "method": "Quenched from the melt with the learned potential PET-MAD, which also gave the vibrations, and relaxed with its cell in r²SCAN (our DFT code). The gap with vibrations is from one snapshot, so its difference from the gap at rest is noisy. A gap is at Γ. It passes over one filled level for every 20 anions, and up to as many empty ones that are spread over fewer than ten atoms. The optical permittivity is from r²SCAN in VASP.", "check_against_measurements": {"summary": "This method failed its check, against internal photoemission from one group on 12 channels and photoemission from seven groups on silicon. Between channels, a change in the insulator's conduction edge over the channel's valence edge was 0.68 eV off (root mean square), where 0.5 was allowed and predicting no change gives 0.70. A change of insulator was 0.69 eV off for electrons, against 0.64, and 0.87 for holes, against 0.92. Without silica, both were about twice as far off as predicting no change. Against internal photoemission, the conduction edges of insulators other than silica lay 0.5 eV too low on silicon, on average, and 0.5 eV too high on germanium. Barriers for holes were 0.7 eV too high on average, and Al₂O₃'s and HfO₂'s on silicon 0.9 to 2.3 eV too high. Nine of the alloy channels weren't compared, SiGe among them. The channel's gap, which the barrier for electrons subtracts, is unchecked, as are the density, the permittivity and the bonds.", "properties": {}}, "caveats": ["By our own rule, a cell is partly crystallised if its cations' strongest Bragg peak is over half a perfect crystal's. Glassy ones have 0.15 to 0.4 of it, and some lie between.", "The hybrid's gaps of these glasses can miss those of real films by about 2 eV either way. Silica's is 9.9 eV against a measured 8.9 (Afanas'ev and Stesmans, 2000)."], "quench_ps": 14.4, "partly_crystallised": false, "density_g_cm3": 7.615, "optical_permittivity_zz": 4.164, "gap_ev": {"r2scan": 3.974, "hse06": 5.005, "dielectric_dependent_pbe0": 5.668, "dielectric_dependent_pbe0_with_vibrations": 5.715}, "cations": {"Hf": {"anions_around": 5.944, "median_bond_angstrom": 2.095}, "La": {"anions_around": 7.167, "median_bond_angstrom": 2.486}}, "largest_force_left_ev_angstrom": 0.033, "structure_from_learned_potential": {"lattice_angstrom": [[11.326, 0.0, 0.0], [0.0, 11.326, 0.0], [0.0, 0.0, 11.326]], "sites_fractional": [["La", 0.4277, 0.2365, 0.5732], ["La", 0.6791, 0.7221, 0.4942], ["O", 0.0489, 0.9733, 0.4905], ["Hf", 0.8421, 0.1315, 0.9639], ["Hf", 0.9141, 0.58, 0.3747], ["O", 0.9932, 0.4246, 0.3004], ["La", 0.604, 0.191, 0.2162], ["Hf", 0.8013, 0.6865, 0.1009], ["O", 0.4936, 0.4533, 0.5496], ["O", 0.6765, 0.3067, 0.4856], ["La", 0.4181, 0.6225, 0.1932], ["O", 0.1589, 0.6816, 0.6416], ["O", 0.8795, 0.5167, 0.0674], ["Hf", 0.1332, 0.7319, 0.159], ["O", 0.8397, 0.2762, 0.0646], ["O", 0.7351, 0.4513, 0.8836], ["O", 0.4527, 0.8371, 0.1134], ["La", 0.0765, 0.4084, 0.102], ["O", 0.2458, 0.2257, 0.8186], ["O", 0.8094, 0.9672, 0.847], ["Hf", 0.363, 0.5606, 0.5895], ["La", 0.734, 0.3462, 0.6821], ["O", 0.1941, 0.8315, 0.0182], ["O", 0.9701, 0.0349, 0.0364], ["O", 0.5471, 0.6103, 0.3509], ["O", 0.6832, 0.0883, 0.0238], ["O", 0.4245, 0.0547, 0.6867], ["O", 0.9854, 0.2157, 0.5474], ["Hf", 0.3135, 0.2683, 0.2675], ["O", 0.0849, 0.8855, 0.2539], ["La", 0.6135, 0.0766, 0.7916], ["O", 0.0236, 0.6576, 0.8332], ["Hf", 0.7365, 0.804, 0.785], ["O", 0.2165, 0.2503, 0.1093], ["Hf", 0.6033, 0.4421, 0.394], ["La", 0.8669, 0.2755, 0.3788], ["La", 0.1058, 0.3268, 0.7009], ["La", 0.1472, 0.0511, 0.1335], ["O", 0.9106, 0.487, 0.7091], ["Hf", 0.4347, 0.878, 0.6291], ["O", 0.0375, 0.5047, 0.5165], ["O", 0.2759, 0.4618, 0.7049], ["La", 0.8841, 0.9362, 0.2811], ["La", 0.3869, 0.2109, 0.9712], ["Hf", 0.9902, 0.6428, 0.6461], ["La", 0.2163, 0.604, 0.8597], ["O", 0.6428, 0.5859, 0.0786], ["O", 0.0807, 0.6317, 0.3044], ["O", 0.4418, 0.6985, 0.6563], ["O", 0.2801, 0.5865, 0.4417], ["O", 0.7166, 0.1031, 0.6053], ["O", 0.2162, 0.1503, 0.6052], ["O", 0.2641, 0.0348, 0.9486], ["O", 0.1822, 0.5855, 0.0644], ["O", 0.8107, 0.6898, 0.9132], ["O", 0.9386, 0.7119, 0.4893], ["La", 0.4061, 0.945, 0.3133], ["Hf", 0.6548, 0.0277, 0.4613], ["O", 0.5017, 0.1154, 0.4235], ["O", 0.4847, 0.0064, 0.9482], ["La", 0.1539, 0.7895, 0.4499], ["O", 0.5532, 0.2658, 0.7392], ["O", 0.5623, 0.3281, 0.0434], ["O", 0.6159, 0.8928, 0.6838], ["O", 0.2555, 0.44, 0.2355], ["O", 0.0579, 0.4291, 0.895], ["O", 0.3118, 0.8993, 0.506], ["O", 0.7654, 0.8592, 0.1083], ["O", 0.7614, 0.1062, 0.3389], ["O", 0.0727, 0.0065, 0.7704], ["O", 0.8996, 0.8027, 0.7018], ["O", 0.9725, 0.7452, 0.0848], ["O", 0.4126, 0.1482, 0.1684], ["O", 0.2882, 0.7558, 0.2616], ["O", 0.6061, 0.8042, 0.9168], ["O", 0.4695, 0.3418, 0.3184], ["O", 0.0107, 0.1396, 0.3016], ["Hf", 0.9036, 0.5291, 0.8828], ["Hf", 0.12, 0.1275, 0.4497], ["O", 0.7655, 0.5225, 0.4555], ["O", 0.3173, 0.8761, 0.7783], ["O", 0.389, 0.6788, 0.9405], ["O", 0.7822, 0.9008, 0.4581], ["Hf", 0.6064, 0.9245, 0.0665], ["O", 0.2177, 0.3087, 0.4271], ["Hf", 0.3606, 0.8683, 0.9541], ["Hf", 0.7161, 0.411, 0.0668], ["La", 0.995, 0.8586, 0.9054], ["Hf", 0.2409, 0.0533, 0.7626], ["O", 0.8349, 0.2034, 0.8031], ["O", 0.7061, 0.3875, 0.2494], ["O", 0.5395, 0.8792, 0.4689], ["O", 0.8173, 0.6923, 0.279], ["Hf", 0.1582, 0.4732, 0.3844], ["O", 0.595, 0.9789, 0.237], ["O", 0.2501, 0.1017, 0.3253], ["La", 0.9088, 0.0182, 0.6395], ["La", 0.5711, 0.604, 0.8748], ["O", 0.6846, 0.6556, 0.7031]]}, "structure_after_r2scan": {"lattice_angstrom": [[11.248, 0.007, 0.126], [0.007, 11.434, -0.303], [0.126, -0.303, 11.405]], "sites_fractional": [["La", 0.4262, 0.247, 0.591], ["La", 0.6684, 0.7302, 0.5031], ["O", 0.0456, 0.9725, 0.4867], ["Hf", 0.8446, 0.1274, 0.9662], ["Hf", 0.9108, 0.5892, 0.3695], ["O", 0.9878, 0.426, 0.2924], ["La", 0.6069, 0.1973, 0.2191], ["Hf", 0.8014, 0.6908, 0.1033], ["O", 0.4769, 0.452, 0.5452], ["O", 0.6847, 0.3196, 0.4934], ["La", 0.4001, 0.5841, 0.2347], ["O", 0.1676, 0.6686, 0.6277], ["O", 0.8846, 0.521, 0.0671], ["Hf", 0.1386, 0.7293, 0.1537], ["O", 0.8515, 0.2789, 0.0625], ["O", 0.743, 0.4448, 0.8878], ["O", 0.4379, 0.8674, 0.1052], ["La", 0.0728, 0.4002, 0.0966], ["O", 0.2466, 0.2242, 0.8264], ["O", 0.8054, 0.9638, 0.8514], ["Hf", 0.3485, 0.5692, 0.5841], ["La", 0.7456, 0.3332, 0.6904], ["O", 0.1953, 0.8171, 0.0064], ["O", 0.9709, 0.0336, 0.0369], ["O", 0.546, 0.609, 0.3682], ["O", 0.6841, 0.0917, 0.031], ["O", 0.4251, 0.0603, 0.6879], ["O", 0.983, 0.2151, 0.5522], ["Hf", 0.3141, 0.2642, 0.2709], ["O", 0.0922, 0.8837, 0.2516], ["La", 0.6153, 0.078, 0.7889], ["O", 0.0281, 0.6558, 0.8269], ["Hf", 0.7305, 0.8003, 0.7912], ["O", 0.2156, 0.2413, 0.115], ["Hf", 0.6055, 0.445, 0.4044], ["La", 0.8742, 0.2788, 0.3846], ["La", 0.1077, 0.3209, 0.7059], ["La", 0.1484, 0.0471, 0.1357], ["O", 0.9136, 0.4842, 0.709], ["Hf", 0.4314, 0.885, 0.6206], ["O", 0.0235, 0.5034, 0.508], ["O", 0.2719, 0.4595, 0.6993], ["La", 0.8859, 0.9353, 0.2818], ["La", 0.3895, 0.2042, 0.9747], ["Hf", 0.9938, 0.637, 0.6427], ["La", 0.2168, 0.5969, 0.8671], ["O", 0.6489, 0.5833, 0.086], ["O", 0.0813, 0.6302, 0.2978], ["O", 0.4457, 0.708, 0.6143], ["O", 0.2822, 0.5768, 0.4266], ["O", 0.714, 0.1085, 0.6029], ["O", 0.2137, 0.1524, 0.6095], ["O", 0.2608, 0.03, 0.9459], ["O", 0.1932, 0.5748, 0.0675], ["O", 0.81, 0.688, 0.9157], ["O", 0.9469, 0.7142, 0.4918], ["La", 0.4057, 0.9476, 0.3102], ["Hf", 0.6539, 0.038, 0.4535], ["O", 0.5028, 0.1332, 0.4254], ["O", 0.4889, 0.008, 0.9371], ["La", 0.154, 0.7896, 0.4433], ["O", 0.5552, 0.2714, 0.7491], ["O", 0.5688, 0.3286, 0.0463], ["O", 0.6167, 0.8864, 0.6868], ["O", 0.2491, 0.4295, 0.2347], ["O", 0.0582, 0.4295, 0.8941], ["O", 0.3064, 0.9072, 0.5046], ["O", 0.7611, 0.8602, 0.1106], ["O", 0.765, 0.1127, 0.3361], ["O", 0.0703, 0.0018, 0.7669], ["O", 0.8956, 0.7933, 0.7051], ["O", 0.9758, 0.7461, 0.0841], ["O", 0.4163, 0.147, 0.1685], ["O", 0.2911, 0.7512, 0.2608], ["O", 0.6058, 0.8024, 0.9266], ["O", 0.4666, 0.3569, 0.3099], ["O", 0.0144, 0.1366, 0.3065], ["Hf", 0.906, 0.531, 0.883], ["Hf", 0.1193, 0.1246, 0.4536], ["O", 0.7613, 0.5385, 0.4527], ["O", 0.3166, 0.8808, 0.7675], ["O", 0.3922, 0.6858, 0.9065], ["O", 0.7823, 0.9096, 0.4584], ["Hf", 0.6038, 0.9319, 0.0661], ["O", 0.208, 0.3092, 0.4275], ["Hf", 0.3632, 0.8676, 0.9431], ["Hf", 0.7222, 0.4115, 0.0726], ["La", 0.996, 0.8561, 0.9042], ["Hf", 0.2385, 0.0523, 0.7632], ["O", 0.8393, 0.1918, 0.8061], ["O", 0.7096, 0.3875, 0.2537], ["O", 0.5399, 0.8947, 0.4662], ["O", 0.8211, 0.7034, 0.2797], ["Hf", 0.1478, 0.4673, 0.3822], ["O", 0.597, 0.9838, 0.241], ["O", 0.2523, 0.1008, 0.3263], ["La", 0.9034, 0.0073, 0.6384], ["La", 0.5784, 0.5958, 0.8867], ["O", 0.6736, 0.6505, 0.7138]]}, "run_times": ["r²SCAN and HSE06 on the channel's crystal in our DFT code (8 atoms): 85 s on 16 vCPUs (Intel Xeon).", "melt, quench and vibrations of the glass with PET-MAD, 6 runs (99 atoms): 818 to 2,254 s each on 4 vCPUs (AMD EPYC, Intel Xeon).", "r²SCAN relaxation of the glass in our DFT code, 6 runs (99 atoms): 129 to 934 s each on 16 vCPUs (AMD EPYC, Intel Xeon).", "levels of the glass in our DFT code, once with HSE06 and twice with dielectric-dependent PBE0, 6 runs (99 atoms): 466 to 1,230 s each on 16 vCPUs (AMD EPYC, Intel Xeon).", "melt and quench of the insulator on the channel with PET-MAD, 10 runs (221 atoms): 504 to 1,746 s each on 16 vCPUs (AMD EPYC, Intel Xeon).", "r²SCAN relaxation of the stack in our DFT code, 10 runs (221 atoms): 222 to 866 s each on 16 vCPUs (AMD EPYC, Intel Xeon)."]}